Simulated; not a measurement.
{"formula": "Tl2NiHfO6", "space_group": "R3", "property": "refractive index and optical absorption", "method": {"name": "r²SCAN+U by independent particles, moved to HSE06's gap, without excitons, local fields, phonons or spin–orbit coupling", "program": "dft", "known_error": "We have no test on magnets, and in our tests on 54 other crystals with direct gaps over 1.2 eV, it missed the refractive index measured below the gap by 3% on average."}, "notes": ["In a magnet one shift for all transitions is crude, and those within an ion's own shell, which colour many such crystals, are missing. If p, d or f levels of Tl form a band edge, spin–orbit coupling mixes them, which can brighten a weak or forbidden transition, though not one that parity forbids, and can shrink the spread between polarisations.", "The onsets share the error of HSE06's gap. In our tests on 44 magnetic insulators of 3d metals, HSE06 missed the measured gap, mostly an edge of absorption, by 0.7 eV on average, and was usually too wide.", "The remaining notes are on the crystal's structure and ground state.", "In our tests on oxides of divalent Mn or Ni, the gap in r²SCAN with a U was mostly too narrow, by up to 1.8 eV.", "r²SCAN+U can choose the wrong magnetic order, or give one to a crystal that really has none."], "caution": "Some of these results are doubtful; see the notes after them.", "structure": {"cell": {"a": 5.504, "c": 14.324}, "sites": [["Tl", "3a", 0, 0, 0], ["Tl", "3a", 0, 0, 0.4908], ["Ni", "3a", 0, 0, 0.7174], ["Hf", "3a", 0, 0, 0.2223], ["O", "9b", 0.0568, 0.709, 0.2928], ["O", "9b", 0.0594, 0.3505, 0.792]], "relaxed_in": "r²SCAN+U (U = 2.4 eV on Ni)", "starting_structure": "a calculated one from the Alexandria database"}, "values": {"refractive_index_at_long_wavelengths": 2.32, "electronic_permittivity": 5.4, "refractive_index_at_589_nm": 2.53, "refractive_index_at_589_nm_by_polarisation": {"across c": 2.6, "along c": 2.38}, "birefringence_at_long_wavelengths": 0.169, "birefringence_at_589_nm": 0.221, "abbe_number": null, "onset_of_direct_absorption_at_1_per_μm_eV": 2.19, "onset_above_band_gap_eV": 0.39, "onset_of_direct_absorption_at_10_per_μm_eV": 3.09, "direct_absorption_at_589_nm_per_μm": 0.57, "efficiency_of_an_ideal_solar_cell_0.5_μm_thick_by_direct_absorption_percent": 15.2}, "ground_state": {"method": "r²SCAN+U", "program": "dft", "energy_above_hull_meV_per_atom": 79, "magnetic_order": "antiferromagnetic"}, "notes_on_the_results": {"notes": ["Every transition is moved up by 0.85 eV, which makes the least direct gap 2.03 eV, as in HSE06. The band gap in HSE06 is 1.80 eV, and without phonons nothing is absorbed between the two.", "The transition across r²SCAN+U's least direct gap is weak: its Kane energy 2|p|²/m is 0.21 eV, as a mean over polarisations (0.32 across c and 0.00 along c). That is summed over the 2 transitions within about 0.03 eV of the lowest. The first transition at that point whose mean Kane energy is 1 eV or more lies 0.55 eV higher.", "Some polarisation reaches 1 per μm at 2.14 eV, and at 2.30 eV all of them do, a spread of 0.16 eV. By axis, it is first reached at 2.16 eV across c and 2.30 eV along c.", "Up to 9 eV, the mean ε₂, smoothed by 0.1 eV, has peaks of 4.9 at 5.0 eV and 4.8 at 8.0 eV.", "Light of 589 nm lies above the direct gap, so the index there is the real part of a complex one, which we haven't tested and which can change fast with the wavelength. The mean index rises by 0.1769 from 656 to 486 nm, for an Abbe number of 8.7, which doesn't count, since the crystal absorbs at or near those wavelengths.", "Sunlight (AM1.5G) offers 19.6 mA/cm² above the band gap of 1.80 eV, of which a film 500 nm thick on a mirror, with no reflection at its front, absorbs 11.1 by direct transitions. With only the radiative loss of a perfect absorber with that gap, a film's efficiency would be 15.2%.", "The remaining notes are on the crystal's structure and ground state.", "The crystal's relaxation began in space group C2 with 10 atoms in the primitive cell, and didn't keep that symmetry, though it ended within 0.03 Å of some that it had lacked."]}, "run_times": {"this_property": ["HSE06 single point with band energies (20 atoms, 32 k-points, bands at 1 k-point, spin-polarised): 87 s on 16 vCPUs (AMD EPYC).", "r²SCAN+U single point with independent-particle optics (20 atoms, 168 k-points, 182 bands, k·p interpolation between the k-points, spin-polarised): 3.1 min on 16 vCPUs (Intel Xeon).", "r²SCAN+U single point with independent-particle optics (20 atoms, 168 k-points, 1 k-point for the optics, 46 empty bands, spin-polarised): 3.9 min on 16 vCPUs (Intel Xeon).", "Together these used 2.2 vCPU-hours."]}}